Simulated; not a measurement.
{"formula": "CrCl3", "space_group": "C2/m", "property": "infrared spectrum", "method": {"name": "r²SCAN+U+rVV10 (U = 1 eV on Cr), from the harmonic vibrations at Γ and the Born charges, with those charges from Berry phases, and with the electronic permittivity in HSE06", "program": "dft", "known_error": "In our tests of r²SCAN on 200 measured infrared and Raman lines of 41 crystals, half of the frequencies were within 1.6% and nine in ten within 7%, soft ones worst, but no intensity was compared with a measurement; none of those tests was on a magnet."}, "notes": ["In our tests HSE06's electronic permittivity was 5% below the measured one in MnO, and 7 to 25% below PBEsol+U's in four oxides.", "By symmetry, the optical modes are 6Ag + 6Bg, seen in Raman spectra alone; and 4Au + 5Bu, seen in infrared spectra alone.", "Only a few kinds of bond are examined in naming a mode's motion, so it may also stretch others.", "The lines are at their harmonic, transverse frequencies. Stability away from Γ wasn't calculated. Intensities are areas, averaged over directions and for a mole of the formula as it's written. A relative one has the largest as 100, and is null where symmetry forbids the line. Brackets give the direction of the field that is absorbed. Only the main shares of the kinetic energy are given.", "The remaining notes are on the crystal's structure and ground state.", "In our tests on five chlorides and bromides, the gap in r²SCAN with a U was up to 1.5 eV too narrow.", "r²SCAN+U+rVV10 can choose the wrong magnetic order, or give one to a crystal that really has none."], "caution": "Some of these results are doubtful; see the notes after them.", "values": {"infrared_active_lines": 9, "strongest_line_cm-1": 315, "its_intensity_km_per_mol": 277, "total_intensity_km_per_mol": 664, "highest_polar_longitudinal_frequency_cm-1": 395, "lines": [{"frequency_cm-1": 116, "symmetry": "Bg", "relative_intensity": null, "raman_active": true, "kinetic_energy": "Cl 100%"}, {"frequency_cm-1": 118, "symmetry": "Ag", "relative_intensity": null, "raman_active": true, "kinetic_energy": "Cl 100%"}, {"frequency_cm-1": 124, "symmetry": "Bu (⊥ b)", "relative_intensity": 0, "raman_active": false, "kinetic_energy": "Cl 96%"}, {"frequency_cm-1": 164, "symmetry": "Bg", "relative_intensity": null, "raman_active": true, "kinetic_energy": "Cr 55%, Cl 45%"}, {"frequency_cm-1": 166, "symmetry": "Ag", "relative_intensity": null, "raman_active": true, "kinetic_energy": "Cl 100%"}, {"frequency_cm-1": 171, "symmetry": "Bu (⊥ b)", "relative_intensity": 0, "raman_active": false, "kinetic_energy": "Cl 92%"}, {"frequency_cm-1": 174, "symmetry": "Au (∥ b)", "relative_intensity": 0, "raman_active": false, "kinetic_energy": "Cl 92%"}, {"frequency_cm-1": 211, "symmetry": "Bg", "relative_intensity": null, "raman_active": true, "kinetic_energy": "Cl 60%, Cr 40%"}, {"frequency_cm-1": 211, "symmetry": "Ag", "relative_intensity": null, "raman_active": true, "kinetic_energy": "Cl 59%, Cr 41%"}, {"frequency_cm-1": 245, "symmetry": "Bg", "relative_intensity": null, "raman_active": true, "kinetic_energy": "Cl 96%"}, {"frequency_cm-1": 247, "symmetry": "Ag", "relative_intensity": null, "raman_active": true, "kinetic_energy": "Cl 98%"}, {"frequency_cm-1": 256, "symmetry": "Bu (⊥ b)", "relative_intensity": 7, "raman_active": false, "kinetic_energy": "Cl 100%"}, {"frequency_cm-1": 256, "symmetry": "Au (∥ b)", "relative_intensity": 8, "raman_active": false, "kinetic_energy": "Cl 99%"}, {"frequency_cm-1": 297, "symmetry": "Bg", "relative_intensity": null, "raman_active": true, "kinetic_energy": "Cl 55%, Cr 45%", "motion": "stretches Cr–Cl"}, {"frequency_cm-1": 298, "symmetry": "Au (∥ b)", "relative_intensity": 2, "raman_active": false, "kinetic_energy": "Cl 99%"}, {"frequency_cm-1": 298, "symmetry": "Ag", "relative_intensity": null, "raman_active": true, "kinetic_energy": "Cl 100%"}, {"frequency_cm-1": 315, "symmetry": "Bu (⊥ b)", "relative_intensity": 100, "raman_active": false, "kinetic_energy": "Cr 59%, Cl 41%", "motion": "stretches Cr–Cl"}, {"frequency_cm-1": 316, "symmetry": "Au (∥ b)", "relative_intensity": 97, "raman_active": false, "kinetic_energy": "Cr 57%, Cl 43%", "motion": "stretches Cr–Cl"}, {"frequency_cm-1": 342, "symmetry": "Ag", "relative_intensity": null, "raman_active": true, "kinetic_energy": "Cr 57%, Cl 43%", "motion": "stretches Cr–Cl"}, {"frequency_cm-1": 343, "symmetry": "Bg", "relative_intensity": null, "raman_active": true, "kinetic_energy": "Cr 56%, Cl 44%", "motion": "stretches Cr–Cl"}, {"frequency_cm-1": 378, "symmetry": "Bu (⊥ b)", "relative_intensity": 25, "raman_active": false, "kinetic_energy": "Cr 63%, Cl 37%", "motion": "stretches Cr–Cl"}]}, "structure": {"cell": {"a": 5.976, "b": 10.345, "c": 6.086, "beta": 108.55}, "sites": [["Cr", "4g", 0, 0.1666, 0], ["Cl", "4i", 0.2211, 0, 0.2331], ["Cl", "8j", 0.251, 0.3236, 0.2307]], "relaxed_in": "r²SCAN+U+rVV10 (U = 1 eV on Cr)", "starting_structure": "a calculated one from the Materials Project"}, "ground_state": {"method": "r²SCAN+U+rVV10", "program": "dft", "energy_above_hull_meV_per_atom": 0, "magnetic_order": "ferromagnetic", "kind_of_order_is_decided_in_this_method": false}, "notes_on_the_results": {"notes": ["The second strongest line, at 316 cm⁻¹, is 97% as strong as the strongest, so a small error could make them change places.", "The Born charges, as means over directions and each element's atoms, are 2.55 for Cr and −0.85 for Cl. A line's dipole needn't follow from the mean Born charges, since their principal values run from 1.50 to 3.08 for Cr and from −1.62 to −0.15 for Cl.", "The remaining notes are on the crystal's structure and ground state.", "The magnetic order is undecided, since the lowest states are too close to rank with confidence.", "The gap depends on the order: in r²SCAN+U+rVV10 and on the same k-points, another state, with opposed spins and no net moment, has a gap that is 0.20 eV wider."]}, "run_times": {"this_property": ["r²SCAN+U+rVV10 finite-difference Γ-point phonons with their ground state (8 atoms, 84 k-points, spin-polarised): 67 s on 16 vCPUs (AMD EPYC).", "r²SCAN+U+rVV10 single point with Berry-phase polarisation, 5 runs (8 atoms, 5×5×5 k-mesh, spin-polarised): 10 to 22 s each on 4 vCPUs (AMD EPYC), summing to 75 s.", "r²SCAN+U+rVV10 single point with Berry-phase polarisation, 10 runs (8 atoms, 5×5×5 k-mesh, spin-polarised): 7 to 12 s each on 16 vCPUs (AMD EPYC), summing to 1.8 min.", "HSE06 single point (8 atoms, 3×3×3 k-mesh, spin-polarised): 13 s on 16 vCPUs (AMD EPYC).", "HSE06 DFPT permittivity and Born charges with their ground state (8 atoms, 3×3×3 k-mesh, further k-points of its own for the field's response, spin-polarised): 2.2 min on 16 vCPUs (AMD EPYC).", "Together these used 91 vCPU-minutes."]}}